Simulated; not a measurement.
{"formula": "KLiU2S5", "space_group": "I4/mcm", "property": "Bader charges", "method": {"name": "r²SCAN, with Bader's analysis of the density", "program": "our DFT code", "known_error": "In our tests on over 100 crystals, our DFT code's and VASP's mean charges of an element differed by 0.01 e in the median, and by about 0.3 e at most, in perchlorates, where our DFT code's match a calculation with all the electrons."}, "notes": ["Sites are numbered by element in the order of the structure's list, and are given only where an element's atoms differ by 0.05 e or more.", "A Bader charge is not an oxidation state: in a salt it's usually smaller, and in an alloy it also counts how the atoms share the space.", "Our own script averages the atoms' charges, and gives any maximum of the density on a bond between two like atoms of a non-metal or metalloid to those atoms.", "The values leave out spin–orbit coupling.", "The remaining notes are on the crystal's structure and ground state.", "A partly filled 5f shell has several states in r²SCAN, and a calculation can end in one that is up to 0.1 eV per atom above the lowest, with another gap and another ranking of the magnetic orders.", "The ground state's moments on uranium are the spins alone, without the orbital moments that spin–orbit coupling brings. The real moments on uranium, and their order, may be quite different, or they may vanish.", "r²SCAN puts the filled 5f levels of uranium too high and the empty ones too low, so the real gap may be much wider than r²SCAN's.", "With spin–orbit coupling a gap in r²SCAN is usually too narrow, so it needn't be nearer the real one than the gap without.", "r²SCAN can choose the wrong magnetic order, or give one to a crystal that really has none."], "caution": "The crystal's structure or ground state is in some doubt; see the notes after the results.", "values": {"mean_charges_e": {"K": 0.84, "Li": 0.88, "U": 2.11, "S": -1.19}, "charges_of_unlike_sites_e": {"S1": -1.13, "S2": -1.2}, "mean_basin_volumes_Å3": {"K": 21.0, "Li": 3.5, "U": 18.9, "S": 28.5}}, "structure": {"cell": {"a": 7.666, "c": 13.924}, "sites": [["K", "4a", 0, 0, 0.25], ["Li", "4b", 0, 0.5, 0.25], ["U", "8h", 0.1638, 0.6638, 0], ["S", "4c", 0, 0, 0], ["S", "16l", 0.1444, 0.6444, 0.3775]], "relaxed_in": "r²SCAN", "starting_structure": "a calculated one from the Alexandria database"}, "ground_state": {"method": "r²SCAN", "program": "our DFT code", "energy_above_hull_meV_per_atom": 6, "magnetic_order": "antiferromagnetic"}, "notes_on_the_results": {"notes": ["The remaining notes are on the crystal's structure and ground state.", "The ground state's band edges weren't searched for again with spin–orbit coupling, so its gap with that may be too wide."]}, "run_times": {"this_property": ["Our DFT code, r²SCAN single point with Bader charges (36 atoms, 63 k-points, spin-polarised): 2.8 min on 16 vCPUs (Intel Xeon)."]}}